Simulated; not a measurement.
{"formula": "CaPt2Sb2", "space_group": "P2_1/m", "property": "orbital make-up of the electronic states", "method": {"name": "r²SCAN, with Löwdin's projections of the states", "program": "our DFT code", "known_error": "In our tests on 61 crystals, our DFT code and VASP agreed within 0.05 eV on a centre and 1 point on a share nine times in ten, but another choice of orbitals often changes a share by 10 to 60% of itself, and typically moves a centre by 0.1 eV, or by 0.3 for an early metal's d and 0.7 for a metal's p."}, "notes": ["Our DFT code projects the states on free atoms' orbitals, made orthogonal by Löwdin's method, and our own script averages over energy, so counts and shares are approximate.", "A shell's centre is the mean energy of the middle 80% of its filled states, over all its element's atoms, and its marks are the means around their 10% and 90% points. Its count includes its share of the bonds, so a formally empty shell has one too.", "Energies are from the Fermi level, and states are counted down to −12 eV, or −17 for Sb 5s and Sb 5p. A shell may have gaps between its marks, so its centre is a mean and needn't be a level. Weight in a distant band can pull a mark far out, and the centre too.", "Densities of states are of both spins, and are converged to about 5%, except beside narrow peaks and in dips. Those at the Fermi level are averaged over about 0.1 eV, so beside a steep edge they take in its tail.", "The rest of the states lies in shells that aren't named, such as most elements' outer s, or in no orbital, as between the atoms. Most metals' empty p shells aren't projected on, so their neighbours' counts and shares take in part of that weight.", "The empty d shell of Ca is projected on for the shares, and not for the counts.", "The d shell of Ca is wide enough to take in part of the neighbours' states, so its weight at the Fermi level can be too high.", "These states are calculated without spin–orbit coupling, which would split Pt 5d and Sb 5p."], "structure": {"cell": {"a": 4.924, "b": 4.533, "c": 10.27, "beta": 97.18}, "sites": [["Ca", "2e", 0.2226, 0.25, 0.2646], ["Pt", "2e", 0.2152, 0.25, 0.8751], ["Pt", "2e", 0.68, 0.25, 0.5002], ["Sb", "2e", 0.2049, 0.25, 0.6192], ["Sb", "2e", 0.7429, 0.25, 0.9843]], "relaxed_in": "r²SCAN", "starting_structure": "a calculated one from the Alexandria database"}, "values": {"filled_shells": {"Pt 5d": {"electrons_per_atom": 9.2, "centre_eV": -3.7, "lower_mark_eV": -5.5, "upper_mark_eV": -1.8}, "Sb 5s": {"electrons_per_atom": 1.7, "centre_eV": -9.97, "lower_mark_eV": -11.7, "upper_mark_eV": -3.0}, "Sb 5p": {"electrons_per_atom": 3.6, "centre_eV": -3.97, "lower_mark_eV": -6.5, "upper_mark_eV": -0.7}}, "states_at_the_fermi_level_per_eV_per_atom": 0.36, "mean_states_per_eV_per_atom_in_ranges_from_the_fermi_level": {"−1.5 to 0 eV": 0.47, "−0.3 to 0 eV": 0.41, "0 to 0.3 eV": 0.4, "0 to 1.5 eV": 0.34}, "shares_at_the_fermi_level_percent": {"Sb 5p": 41, "Pt 5d": 29, "Ca 3d": 12, "Sb 5s": 6, "the rest": 12}, "states_at_the_fermi_level_per_eV_per_atom_of_its_element": {"Ca 3d": 0.22, "Pt 5d": 0.26, "Sb 5s": 0.05, "Sb 5p": 0.37}}, "ground_state": {"method": "r²SCAN", "program": "our DFT code", "energy_above_hull_meV_per_atom": 68, "magnetic_order": "none"}, "notes_on_the_results": {"notes": ["Within 1.5 eV of the Fermi level the density of states, per eV and atom and averaged over about 0.1 eV, is highest (0.52) at −1.00 eV. Within 1.5 eV of the Fermi level it is lowest (0.27) at +0.90 eV."]}, "run_times": {"this_property": ["Our DFT code, r²SCAN single point with density of states, 2 runs (10 atoms, 224 k-points, 1,470-point k-mesh for the density of states): 42 to 53 s each on 16 vCPUs (AMD EPYC).", "Of these, the runs added for the analysis of the shells (methods run: r²SCAN) used 11 vCPU-minutes.", "Of these, the runs added for the analysis of the Fermi level (methods run: r²SCAN) used 14 vCPU-minutes.", "A calculation may also rest on runs that weren't added for it."]}}